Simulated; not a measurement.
{"formula": "TlOsHCl6", "space_group": "Cm", "property": "relaxed structure and formation energy", "method": {"name": "r²SCAN+rVV10", "program": "our DFT code"}, "notes": ["The values with spin–orbit coupling rest on a further run, with no atom moved and the spins started along c. All the others leave it out. In our tests on six compounds, our DFT code and VASP differed by 0.01 eV per atom on average in the coupling's effect on the formation energy.", "The hull is built from a list of measured and predicted phases of these elements, in the same method. Most of those were relaxed by a learned potential and then loosely by DFT, which in a few left the potential's cell as it was.", "In our tests the cohesive energies of 22 transition metals missed by 0.4 eV per atom on average, and a compound carries its elements' errors in proportion.", "Without spin–orbit coupling, which lowers free atoms of Tl, Pb, Bi and Po, the cohesive energy is too high.", "A label such as Cl1 counts that element's sites, in the structure's order.", "The formation energy is relative to hcp Tl, hcp Os, H₂ molecules and Cl₂ molecules.", "Our list of phases has no other structure of this formula, so none was compared.", "Its gap is called direct or indirect in the zone of the magnetic cell, which is twice as large as the crystal's primitive cell and folds its bands.", "Without a U, the gap in r²SCAN+rVV10 of a compound with moments on an open d shell can be several times too narrow.", "The magnetic orders were compared without spin–orbit coupling, which is strong on Os, and can change which is lowest.", "r²SCAN+rVV10 can choose the wrong magnetic order, or give one to a crystal that really has none."], "values": {"formation_energy_eV_per_atom": -0.776, "energy_above_hull_meV_per_atom": 55, "cohesive_energy_eV_per_atom": 3.13, "band_gap_eV": 0.48, "gap_is_direct": false, "least_direct_gap_eV": 0.56, "density_g_per_cm3": 4.41, "volume_Å3_per_atom": 25.42, "magnetic_order": "antiferromagnetic", "kind_of_order_is_decided_in_this_method": true, "net_moment_μB_per_formula_unit": 0.0, "formation_energy_with_spin_orbit_eV_per_atom": -0.761, "band_gap_with_spin_orbit_eV": 0.4, "dimensions_of_bonding": 3, "is_polar": true, "nearest_neighbours_Å": {"H–Cl": 1.44, "Os–Cl": 2.32, "Tl–Cl": 3.2}, "neighbours": {"Tl": "10 Cl at 3.20 to 3.76 Å [2 more Cl at 4.28 to 4.29 Å]", "Os": "6 Cl at 2.32 to 2.36 Å [OsCl₆ octahedron]", "H": "2 Cl at 1.44 and 1.70 Å (179° apart)", "Cl1": "1 H at 1.44 Å and 1 Os at 2.36 Å", "Cl2": "1 H at 1.70 Å, 1 Os at 2.35 Å and 2 Tl at 3.44 Å", "Cl3": "1 Os at 2.32 Å and 2 Tl at 3.20 and 3.76 Å", "Cl4": "1 Os at 2.33 Å and 2 Tl at 3.34 and 3.35 Å"}, "lowest_mixture_of_other_formulas": [{"formula": "Tl2OsCl6", "space_group": "I4/mmm", "share_of_atoms": 0.5, "formation_energy_eV_per_atom": -1.005, "structure_is_by_analogy": true}, {"formula": "OsCl4", "space_group": "Cmmm", "share_of_atoms": 0.278, "formation_energy_eV_per_atom": -0.676, "structure_is_from": "the Materials Project"}, {"formula": "HCl", "space_group": "Cmc2_1", "share_of_atoms": 0.222, "formation_energy_eV_per_atom": -0.632, "structure_is_from": "the Materials Project"}], "energy_above_that_mixture_meV_per_atom": 55}, "structure": {"cell": {"a": 11.276, "b": 6.862, "c": 5.982, "beta": 98.6}, "sites": [["Tl", "2a", 0, 0, 0], ["Os", "2a", 0.3855, 0, 0.2731], ["H", "2a", 0.3751, 0, 0.7601], ["Cl", "2a", 0.2751, 0, 0.5789], ["Cl", "2a", 0.4948, 0, 0.9687], ["Cl", "4b", 0.0102, 0.2581, 0.4486], ["Cl", "4b", 0.2603, 0.2401, 0.0938]], "relaxed_in": "r²SCAN+rVV10", "before_relaxation": {"source": "a calculated one from the Alexandria database", "space_group": "P1", "cell": {"a": 6.23, "b": 6.869, "c": 6.939, "alpha": 62.97, "beta": 79.35, "gamma": 82.32}, "sites": [["Tl", "1a", 0, 0, 0], ["Os", "1a", 0.7706, 0.3864, 0.4159], ["H", "1a", 0.2843, 0.3795, 0.4061], ["Cl", "1a", 0.065, 0.4959, 0.5079], ["Cl", "1a", 0.4743, 0.2759, 0.3216], ["Cl", "1a", 0.5902, 0.2761, 0.7728], ["Cl", "1a", 0.6013, 0.737, 0.312], ["Cl", "1a", 0.9394, 0.0355, 0.5192], ["Cl", "1a", 0.9527, 0.4943, 0.0601]]}}, "notes_on_the_results": {"notes": ["DFT reaches this structure both by itself and after a learned potential has taken the relaxation's first steps. No distortion of lower symmetry was looked for, except any that an order of spins or orbitals brings, so the crystal may be unstable against one.", "The crystal's relaxation began in space group P1 with 9 atoms in the primitive cell, and ended within 0.03 Å of the higher symmetry of space group Cm.", "Through its 10 Cl, Tl shares faces with 2 Os, edges with 2 Tl and 1 Os, and corners with 6 Tl and 2 Os. Through its 6 Cl, Os shares faces with 2 Tl, an edge with 1 Tl, and corners with 2 Tl.", "Spin–orbit coupling changes the gap by at most a third, and on average narrows the direct gaps by under a third of the least one, so the bands are taken not to be inverted by it."], "on_the_method": {"known_error": "On compounds with a large volume per atom in our tests, it missed measured formation enthalpies by 0.06 eV per atom and volumes by 1.7% on average. Its competing phases and elements may have used any of our builds. Put on one zero, their energies agreed within 0.13 meV per atom in nine of ten, but about one magnetic run in fifty ended in another state."}}, "run_times": {"relaxation_and_ground_state": ["The learned potential PET-MAD, first guess at the structure, which DFT may not use (9 atoms): 9 s on 4 vCPUs (AMD EPYC).", "Our DFT code, r²SCAN+rVV10 single point, 3 runs (9 atoms): from 21 s (60 k-points, light settings) to 46 s (48 k-points, spin-polarised) on 4 vCPUs (Intel Xeon), summing to 97 s.", "Our DFT code, r²SCAN+rVV10 single point, 16 runs (spin-polarised): from 8 s (9 atoms, 60 k-points, light settings) to 29 s (9 atoms, 192 k-points) on 16 vCPUs (Intel Xeon), summing to 3.7 min.", "Our DFT code, r²SCAN+rVV10 relaxation, 7 runs (spin-polarised): from 9 s (9 atoms, 48 k-points, 2 steps) to 64 s (9 atoms, 96 k-points, 9 steps) on 16 vCPUs, summing to 3.3 min.", "Our DFT code, r²SCAN+rVV10 single point with band energies, 4 runs (18 atoms, spin-polarised): from 24 s (36 k-points, bands at 15 k-points) to 98 s (90 k-points, bands at 180 k-points) on 16 vCPUs (Intel Xeon), summing to 4.1 min.", "Our DFT code, r²SCAN+rVV10+SOC single point with band energies, 2 runs (18 atoms, 36 k-points): 24 s (bands at 15 k-points) and 34 s (with a search for the band edges over many further k-points) on 16 vCPUs (AMD EPYC).", "Together these used 3.3 vCPU-hours."]}}